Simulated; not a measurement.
{"formula": "MgNi3C", "space_group": "Pm-3m", "property": "surface energy and work function", "of": {"face": "(1 1 0)", "termination": "half a plane of Ni, with MgNiC at 1.34 Å beneath it as cut"}, "method": {"name": "r²SCAN on a slab", "program": "dft", "known_error": "In our r²SCAN tests on four faces of Fe and Ni, work functions were 0.25 to 1.0 eV too low, and Fe's mean surface energy matched measurement; other magnets' are untested."}, "notes": ["The slab was started in the crystal's magnetic order, and no other was tried at the face.", "The surface stress is rough: in our test on one face of a metal, it went from 0.8 to 1.9 N/m with the mesh and the thickness.", "The cut leaves half of one plane on each side, and a face that ends in a whole plane can have very different values.", "The cut breaks 29.6 Mg–Ni (2.68 Å), 29.6 Ni–Ni (2.68 Å) and 9.9 Ni–C (1.89 Å) bonds per nm², for the two new faces together.", "The slab is bare and stoichiometric. A learned potential (PET-OMat) chose its cut and starting positions, from which r²SCAN relaxed it. A reconstruction may have been missed, and no other thickness was tried."], "caution": "The crystal's structure or ground state is in some doubt; see the notes after the results.", "values": {"surface_energy_J_per_m2": 2.08, "work_function_eV": 4.43, "tensile_surface_stress_averaged_over_directions_N_per_m": 2.2, "outer_atoms_move_out_from_slab_middle_A": {"Ni": -0.22}}, "structure": {"cell": {"a": 3.784}, "sites": [["Mg", "1a", 0, 0, 0], ["Ni", "3c", 0, 0.5, 0.5], ["C", "1b", 0.5, 0.5, 0.5]], "relaxed_in": "r²SCAN", "starting_structure": "a calculated one from the Materials Project", "slab": {"atoms": 40, "thickness_A": 10.7, "surface_cell": {"a": 5.35, "b": 7.57, "gamma": 90.0}}}, "ground_state": {"method": "r²SCAN", "program": "dft", "energy_above_hull_meV_per_atom": 53, "magnetic_order": "ferromagnetic", "kind_of_order_is_decided_in_this_method": false}, "notes_on_the_results": {"notes": ["Another cut of this face gives 2.19 J/m², as the mean of its two sides.", "The remaining notes are on the crystal's structure and ground state.", "The magnetic order is undecided, since the lowest states are too close to rank with confidence. DFT often gives a metal weak moments that the real one lacks, so this one's may not be real."]}, "run_times": {"this_property": ["The learned potential PET-OMat, first guess at the structure, which DFT may not use (5 atoms): 8 s on 4 vCPUs (AMD EPYC).", "The learned potential PET-OMat, screening and relaxations of candidate slabs, 3 runs (at most 96 atoms): from 32 s (1 face) to 2.9 min (7 faces) on 16 vCPUs, summing to 4.3 min.", "r²SCAN relaxation in a fixed cell (15 atoms, 100 k-points, spin-polarised, cell with vacuum, 5 steps): 43 s on 4 vCPUs (AMD EPYC 9R45).", "r²SCAN relaxation in a fixed cell, 4 runs (spin-polarised, cell with vacuum): from 47 s (20 atoms, 70 k-points, 6 steps) to 3.5 min (50 atoms, 28 k-points, 8 steps) on 16 vCPUs (AMD EPYC), summing to 8.6 min.", "r²SCAN single point, 5 runs (spin-polarised): from 18 s (5 atoms, 4,050 k-points) to 5.0 min (10 atoms, 1,980 k-points) on 4 vCPUs, summing to 9.3 min.", "r²SCAN single point, 3 runs (spin-polarised, cell with vacuum): from 66 s (20 atoms, 165 k-points) to 3.9 min (50 atoms, 66 k-points) on 16 vCPUs (AMD EPYC), summing to 6.8 min.", "r²SCAN single point (50 atoms, 66 k-points, spin-polarised, cell with vacuum): 10 s on one H100 GPU.", "Together these used 6.0 vCPU-hours and 10 s of an H100.", "These runs were for 5 cuts of its faces together."]}}